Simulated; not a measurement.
{"step": "Ni(CH2CHCH2)(Cp)* + H* → Ni(CH2CHCH2)* + CpH*", "abbreviations": {"CpH": "cyclopentadiene, C5H6", "Cp": "cyclopentadienyl, C5H5"}, "face": "Ni(111)", "about": "Part of a network of reactions for the thermal atomic layer deposition of Ni on itself. The slab was cut from the crystal at rev-vdW-DF2's lattice (a = 3.497 Å), and is 6.1 Å thick, with its lowest 50% of atoms held. It's a magnet in rev-vdW-DF2, with up to 0.7 μB on an atom, and the learned potentials that proposed its structures take no spin. In rev-vdW-DF2's tests of this slab with Cl, CO and an adatom, a finer k-mesh than the energies' moved an energy of adsorption by up to 0.01 eV (0.8%), a wider cell (where the site was the same) by 0.007 eV (0.4%), and more held layers by 0.01 eV (0.6%), where the percentages are of those energies' mean size. r²SCAN+rVV10 makes the clean slab a stronger magnet than rev-vdW-DF2 does (0.81 μB an atom against 0.65), and can stand apart on it: counted from CH₄ and H₂, it puts a C atom 0.48 eV higher, against at most 0.13 on the pure metals without spin.", "method": "Plane-wave PAW DFT in our DFT code. rev-vdW-DF2 made the structures and vibrations, from starts that learned potentials proposed, and r²SCAN+rVV10, optB88-vdW and RPBE are single points on those structures. optB88-vdW is close kin to rev-vdW-DF2, so their agreement shows little, and RPBE has no dispersion, so it binds large fragments too weakly. A star marks what is adsorbed. Each fragment is alone in its cell on a clean face, where a film that grows is crowded and rough. Energies are electronic, with no zero-point energy unless they say so. The slab is Ni64, with its lowest 32 atoms held, in a cell of 0.85 nm² by 25 Å, with a dipole correction. Its k-mesh is 2×2 shifted for structures and 3×3 shifted for energies, which are extrapolated from a Gaussian smearing of 0.2 eV. Each energy had a search for lower electronic states. rev-vdW-DF2's also tested for a magnet, and the other methods have spin only where it found one. Wavenumbers are with the slab held still, so by the reduced mass the stretch of a bond to one of its atoms is too low, by up to about half where that atom is much the lighter. Reactants and products are each at their lowest found, and apart, from runs that aren't among those timed here. For a metal complex that any cycle doses, a whole silane, H2, O2, O3 and N2O, that is only among the forms in which it lands from the gas. Atoms count as bonded within 1.22 times the sum of their covalent radii plus 0.1 Å, and hollows of different stacking aren't told apart.", "search": "The learned potential PET-MAD began 64 scans, and refined the lowest. Another learned potential climbed from 32 copies of the lowest tops. DFT tried 4 of the lowest paths, and a lower one may exist. Moves between sites and conformers are taken to be faster than the step. One calculator jumped between all these structures, which is the likely cause of any warning on its trajectory's energy.", "known_errors": ["Against 15 barriers of small molecules on Ru, Rh, Ir and NiAl, derived from measurements (three are those of functionals that match molecular beams, one of them RPBE), the mean absolute error was 0.41 eV (46% of the mean size) in rev-vdW-DF2, 0.50 (55%) in r²SCAN+rVV10, 0.35 (39%) in optB88-vdW and 0.16 (18%) in RPBE. On average rev-vdW-DF2 put the 7 from the gas 0.56 eV (77%) too low, the 5 splittings on the surface 0.29 eV (31%) too low and the 3 recombinations 0.28 eV (22%) too high. In rev-vdW-DF2, 29 differences between them of over 0.2 eV (0.87 on average) were 58% off, and 86% had the right sign. So rev-vdW-DF2 missed our pass mark (0.2 eV and 25%, with differences under 50% off and 85% right in sign). RPBE met it. Trends between faces are barely tested. No measured case had a halogen, a precursor or a large ligand, or was on Mo or a silicide.", "In all 26 whole reactions that were checked against tabulated enthalpies (of metal halides, carbonyls and RuO₄), all four methods put the way from the gaseous precursor to the film too far uphill, by a mean 1.6 to 1.9 eV a molecule (47% to 57% of the mean size). Their spread doesn't show this error, and how it's shared among the steps is unknown.", "A random 162 steps were searched again on PET-MAD alone, about three times as hard and from another seed. In rev-vdW-DF2 its top was over 0.1 eV lower (about 14% of a typical barrier) in 24, and that much higher in 11. Only 10 of the lower ones were converged saddles that lead to the products, and those were at most 0.5 eV lower.", "As a test of the program alone, VASP made r²SCAN+rVV10 single points on the same structures for 1099 steps of smaller fragments without spin. Its barriers differed from our DFT code's by a mean 0.004 eV (0.6% of their mean size), and by at most 0.03."], "outcome": "On the lowest proposed path DFT couldn't converge this step's saddle, so the barrier is only an estimate, which may be too high or too low. The top is no stationary point: DFT relaxed it with its reacting coordinates held where PET-MAD's path was highest, and with springs on any other bond within the adsorbate that was about to part. ", "reaction_energy_eV": {"rev-vdW-DF2": -0.85, "r²SCAN+rVV10": -0.75, "optB88-vdW": -0.97, "RPBE": -0.77, "range": "0.22 eV, 26% of their mean size (0.22 eV without RPBE)", "signs": "agree"}, "in_rev-vdW-DF2": {"apart": {"Ni(CH2CHCH2)(Cp)*": "C to 1 Ni (×5)", "H*": "H to 3 Ni", "Ni(CH2CHCH2)*": "Ni to 3 Ni", "CpH*": "C to 1 Ni (×4)"}, "at_the_top": {"bonds_to_the_slab_Å": {"C10–Ni(s)": [1.99], "C12–Ni(s)": [2.17], "C14–Ni(s)": [2.04], "C16–Ni(s)": [2.09], "C18–Ni(s)": [2.08], "H20–Ni(s)": [1.64, 1.72, 1.72]}, "own_bonds_Å": {"Ni1–C2": 1.99, "Ni1–C5": 1.94, "C2–C5": 1.42, "Ni1–C7": 2.02, "C5–C7": 1.41, "C10–C12": 1.44, "C12–C14": 1.46, "Ni1–C16": 2.07, "C14–C16": 1.48, "Ni1–C18": 2.02, "C10–C18": 1.48, "C16–C18": 1.5, "C18–H19": 1.15}, "bader_charge_e": -0.45, "bader_charges_e": {"Ni1": 0.49, "C2": -0.14, "C5": -0.08, "C7": -0.14, "C10": -0.11, "C12": -0.12, "C14": -0.09, "C16": -0.27, "C18": -0.28}, "work_function_eV": {"clean": 5.33, "with_it": 3.81}, "d_band_centre_of_the_bonded_atoms_when_clean_eV": -1.46, "moment_of_the_cell_μB": {"clean": 41.45, "with_it": 39.51}, "largest_move_of_a_slab_atom_Å": 0.2, "wavenumbers_cm-1": "40 45 67 69 82 96 105 151 182 270 336 357 384 409 444 482 513 568 587 646 676 727 734 754 761 775 794 856 868 874 880 890 907 952 959 981 1000 1017 1064 1161 1189 1192 1203 1213 1247 1304 1309 1376 1450 1473 2528 2941 3012 3015 3033 3060 3072 3076 3107 3109", "structure_Å": "Ni1 0.00 0.00 3.68; C2 -0.18 -1.45 5.03; H3 -0.90 -2.13 4.56; H4 0.71 -1.93 5.46; C5 -0.59 -0.18 5.52; H6 0.02 0.33 6.27; C7 -1.58 0.55 4.81; H8 -1.76 1.59 5.07; H9 -2.39 0.03 4.29; C10 1.66 1.66 1.98; H11 1.53 2.68 2.36; C12 2.89 0.92 2.04; H13 3.84 1.36 2.37; C14 2.62 -0.51 2.09; H15 3.24 -1.20 2.66; C16 1.15 -0.65 2.09; H17 0.63 -1.62 2.07; C18 0.54 0.70 1.86; H19 -0.52 0.97 2.21; H20 4.59 -1.42 0.97; Ni(s) 2.20 1.52 0.07; Ni(s) 3.32 -0.71 0.19; Ni(s) 0.86 -0.76 0.03; Ni(s) -0.33 1.39 0.10; Ni(s) 4.61 -2.86 0.03; Ni(s) 5.85 -0.71 0.03"}}, "notes": ["Ni(CH2CHCH2)(Cp)* is taken as it lands from the gas, with no full bond from its Ni to the slab. A form with one may be much lower, and may be the one in which it lands on another face."], "run_times": ["a search for a fragment's poses with the learned potential PET-MAD (83 atoms): 794 s on 16 vCPUs (AMD EPYC).", "a search for a step's saddles with the learned potential PET-MAD (84 atoms): 5,137 s on 16 vCPUs (AMD EPYC).", "rev-vdW-DF2 search for a saddle and its ends in our DFT code, with the learned potential PET-MAD choosing the steps (84 atoms): 9,966 s on 16 vCPUs (AMD EPYC).", "rev-vdW-DF2 relaxation of a slab in our DFT code (64 atoms): 78 s on 16 vCPUs (AMD EPYC).", "rev-vdW-DF2 single point on a slab in our DFT code, with a search for lower electronic states, 3 runs (64 to 84 atoms): 123 to 819 s each on 16 vCPUs (AMD EPYC, Intel Xeon).", "r²SCAN+rVV10 single point on a slab in our DFT code, with a search for lower electronic states, 2 runs (64 to 84 atoms): 350 to 859 s each on 16 vCPUs (AMD EPYC).", "optB88-vdW single point on a slab in our DFT code, with a search for lower electronic states, 2 runs (64 to 84 atoms): 284 to 463 s each on 16 vCPUs (Intel Xeon).", "RPBE single point on a slab in our DFT code, with a search for lower electronic states, 2 runs (64 to 84 atoms): 187 to 214 s each on 16 vCPUs (AMD EPYC, Intel Xeon).", "searches for saddles and their ends with a learned potential, and not DFT (84 atoms): 17 s on one shared H100.", "rev-vdW-DF2 force constants of an adsorbate by finite differences in our DFT code, 4 runs (84 atoms): 631 to 1,275 s each on 16 vCPUs (AMD EPYC, Intel Xeon)."]}